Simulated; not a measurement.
{"formula": "ZrIrPtZn", "space_group": "I-4m2", "property": "orbital make-up of the electronic states", "method": {"name": "r²SCAN, with Löwdin's projections of the states", "program": "our DFT code", "known_error": "In our tests on 61 crystals, our DFT code and VASP agreed within 0.05 eV on a centre and 1 point on a share nine times in ten, but another choice of orbitals often changes a share by 10 to 60% of itself, and typically moves a centre by 0.1 eV, or by 0.3 for an early metal's d and 0.7 for a metal's p."}, "notes": ["Our DFT code projects the states on free atoms' orbitals, made orthogonal by Löwdin's method, and our own script averages over energy, so counts and shares are approximate.", "A shell's centre is the mean energy of the middle 80% of its filled states, over all its element's atoms, and its marks are the means around their 10% and 90% points. Its count includes its share of the bonds, so a formally empty shell has one too.", "In our tests against measurement (in arXiv:1505.05245 and arXiv:2007.11150), r²SCAN put the d states of Zn and Cd 1.6 to 3.2 eV too high.", "Energies are from the Fermi level, and states are counted down to −12 eV, or −17 for Zr 4d and Zn 3d. A shell may have gaps between its marks, so its centre is a mean and needn't be a level. Weight in a distant band can pull a mark far out, and the centre too.", "Densities of states are of both spins, and are converged to about 5%, except beside narrow peaks and in dips. Those at the Fermi level are averaged over about 0.1 eV, so beside a steep edge they take in its tail.", "The rest of the states lies in shells that aren't named, such as most elements' outer s, or in no orbital, as between the atoms. Most metals' empty p shells aren't projected on, so their neighbours' counts and shares take in part of that weight.", "These states are calculated without spin–orbit coupling, which would split Ir 5d and Pt 5d."], "structure": {"cell": {"a": 4.143, "c": 7.408}, "sites": [["Zr", "2a", 0, 0, 0], ["Ir", "2c", 0, 0.5, 0.25], ["Pt", "2d", 0, 0.5, 0.75], ["Zn", "2b", 0, 0, 0.5]], "relaxed_in": "r²SCAN", "starting_structure": "a calculated one from the Alexandria database"}, "values": {"filled_shells": {"Zr 4d": {"electrons_per_atom": 3.2, "centre_eV": -3.28, "lower_mark_eV": -6.3, "upper_mark_eV": -0.7}, "Ir 5d": {"electrons_per_atom": 8.2, "centre_eV": -2.78, "lower_mark_eV": -5.1, "upper_mark_eV": -1.4}, "Pt 5d": {"electrons_per_atom": 9.0, "centre_eV": -3.93, "lower_mark_eV": -5.6, "upper_mark_eV": -1.9}, "Zn 3d": {"electrons_per_atom": 9.9, "centre_eV": -7.45, "lower_mark_eV": -7.6, "upper_mark_eV": -6.7}}, "states_at_the_fermi_level_per_eV_per_atom": 0.29, "mean_states_per_eV_per_atom_in_ranges_from_the_fermi_level": {"−1.5 to 0 eV": 0.47, "−0.3 to 0 eV": 0.3, "0 to 0.3 eV": 0.3, "0 to 1.5 eV": 0.48}, "shares_at_the_fermi_level_percent": {"Zr 4d": 38, "Ir 5d": 19, "Pt 5d": 11, "Zn 3d": 1, "the rest": 31}, "states_at_the_fermi_level_per_eV_per_atom_of_its_element": {"Zr 4d": 0.44, "Ir 5d": 0.23, "Pt 5d": 0.13, "Zn 3d": 0.009}}, "ground_state": {"method": "r²SCAN", "program": "our DFT code", "energy_above_hull_meV_per_atom": 0, "magnetic_order": "none"}, "notes_on_the_results": {"notes": ["Within 1.5 eV of the Fermi level the density of states, per eV and atom and averaged over about 0.1 eV, is highest (1.46) at +1.30 eV. It stays above half of that from +1.12 to +1.48 eV. Within 1.5 eV of the Fermi level it is lowest (0.13) at +0.95 eV."]}, "run_times": {"this_property": ["Our DFT code, r²SCAN single point with density of states (4 atoms, 10×10×10 k-mesh, 18×18×18 k-mesh for the density of states): 33 s on 4 vCPUs (AMD EPYC)."]}}